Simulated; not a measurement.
{"formula": "Sr2MgPt2Al", "space_group": "Ibam", "property": "plasma frequency and Fermi velocity", "method": {"name": "r²SCAN", "program": "The DFT code and BoltzTraP2 26.3.1", "known_error": "In our tests on 28 metals, its plasma frequencies missed the measured ones by 13% in the median and were mostly too high, most of all in the magnets Fe and FeSn, at 1.7 and 2.6 times the measured."}, "notes": ["BoltzTraP2 interpolated the bands from 322 irreducible k-points. The sums over the Fermi surface are at 300 K, without spin–orbit coupling. The plasma frequency is Drude's, unscreened. All electrons are taken to have one mean free path λ, which isn't calculated. Correlations that make electrons heavier are left out."], "structure": {"cell": {"a": 6.148, "b": 15.091, "c": 6.22}, "sites": [["Sr", "8j", 0.2462, 0.1731, 0], ["Mg", "4a", 0, 0, 0.25], ["Pt", "8j", 0.2273, 0.4039, 0], ["Al", "4b", 0.5, 0, 0.25]], "relaxed_in": "r²SCAN", "starting_structure": "a calculated one from the Alexandria database"}, "values": {"plasma_frequency_eV": 3.65, "rms_fermi_velocity_1e5_m_per_s": 4.84, "resistivity_times_mean_free_path_1e-16_ohm_m2": 20.1, "lowest_plasma_frequency_eV": 2.27, "highest_plasma_frequency_eV": 4.22, "resistivity_times_mean_free_path_along_best_axis_1e-16_ohm_m2": 15.5, "resistivity_times_mean_free_path_along_worst_axis_1e-16_ohm_m2": 44.8}, "ground_state": {"method": "r²SCAN", "program": "dft", "energy_above_hull_meV_per_atom": 1, "magnetic_order": "none"}, "notes_on_the_results": {"notes": ["The plasma frequency is 4.22 eV along c, 4.12 along a and 2.27 along b, with a root mean square of 3.65. On their own k-mesh, these sums have 0.52 states per eV and atom at the Fermi level.", "The resistivity times λ is 15.5 × 10⁻¹⁶ Ω m² along a, 16.0 along c and 44.8 along b, with a harmonic mean of 20.1."]}, "run_times": {"this_property": ["r²SCAN single point with band energies, 5 runs (12 atoms, 147 k-points): from 13 s (bands at 50 k-points) to 34 s (bands at 320 k-points) on 16 vCPUs, summing to 2.0 min.", "BoltzTraP2, band interpolation and Boltzmann transport, 3 runs (12 atoms, 5 bands): from 3 s (50 irreducible k-points) to 5 s (322 irreducible k-points) on 4 vCPUs (AMD EPYC), summing to 12 s.", "Together these used 33 vCPU-minutes."]}}